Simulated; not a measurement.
{"formula": "Nd2Ti2O5S2", "space_group": "I4/mmm", "property": "point defect", "of": {"defect": "Al on Ti's site"}, "method": {"name": "HSE06 supercell at one k-point, with the atoms held where r²SCAN left them after a search in PBEsol, and corrected for its size", "program": "VASP 6.6.1, with our DFT code for the band gap and the permittivities, and pydefect 0.10.1 for the correction"}, "notes": ["Charges from +1 to −1 were calculated, in a supercell of 99 atoms whose images lie 11.5 Å apart. There, at one mean-value k-point, away from Γ, VASP relaxed ten defect structures with PBEsol, and then, with r²SCAN, the best at each charge that the defect held. A relaxation stops, often at its first step in the second functional, once it is predicted to gain under 4 meV more in the first or 8 meV in the second, and that gain is counted. One that runs out of steps may have up to 50 meV left. The size correction (after Kumagai and Oba) uses a static permittivity of 24 to 117 by axis.", "Only the nearest neighbours are listed, so longer bonds may be left out.", "A shallow level's depth isn't the hybrid's own, since the model takes its mass and permittivity from the study in r²SCAN.", "The remaining notes are on the crystal's structure and ground state.", "Nd is calculated as trivalent, with its 4f electrons held in the core, so their moment and levels are left out. Its PAW file is pslibrary's, regenerated with an added f projector that was set by agreement with VASP.", "The gap in r²SCAN is typically 20 to 30% too narrow, by our tests."], "caution": "Some of these results are doubtful; see the notes after them.", "structure": {"cell": {"a": 3.847, "c": 23.306}, "sites": [["Nd", "4e", 0, 0, 0.3349], ["Ti", "4e", 0, 0, 0.0769], ["O", "2a", 0, 0, 0], ["O", "8g", 0, 0.5, 0.0958], ["S", "4e", 0, 0, 0.2032]], "relaxed_in": "r²SCAN", "starting_structure": "a measured one from the Crystallography Open Database"}, "values": {"host_band_gap_eV": 2.03, "stable_charges": [0, -1], "transition_levels": [{"charges": "0/-1", "above_valence_band_eV": 0.0, "below_conduction_band_eV": 2.03, "kind": "shallow acceptor"}]}, "ground_state": {"method": "r²SCAN", "program": "our DFT code", "energy_above_hull_meV_per_atom": 0, "magnetic_order_without_4f_moments": "none"}, "notes_on_the_results": {"notes": ["VASP then ran HSE06 on two of the defect's structures and on the perfect cell, with the atoms held. Those are the states that were stable in r²SCAN or might become so, and the hybrid hasn't tested any other charge. The valence-band top is the perfect cell's highest level, moved by r²SCAN's step from its k-point to the true top, and the gap of 2.0 eV is HSE06's by our DFT code. The 4f electrons of Nd are held in the core, so any band edge, level or trapping that they would bring is left out.", "As the Fermi level rises through the gap, the defect's charge goes from 0 to −1. (0/−1) is shallow: no deeper state of its hole was found, and a hydrogen-like model with a calculated band mass of 0.75 free-electron masses binds it by under 0.01 eV. No positive state was found to be stable in the gap.", "Counting from the valence-band top, the study from r²SCAN's energies, in the same gap, has (0/−1) shallow, under 0.01 eV from the valence-band top by a hydrogen-like model.", "At a charge of −1, it has 5 O at 1.77 to 1.95 Å, where Ti had 5 O at 1.79 to 1.97 Å.", "In HSE06 some of the charge is in a band at a charge of 0, so that state is left out.", "These further numbers aren't settled. A state at a charge of 0 isn't counted, since some of the charge is in a band. If it is counted, then by HSE06's own states, at 0 and −1, (0/−1) lies 0.05 eV above the valence-band top. The energy of so spread a hole depends on the cell. At its one k-point, the perfect crystal's highest filled level lies 0.12 eV below the valence-band top, and the hole gains up to 0.08 eV by exchange with itself."], "on_the_method": {"known_error": "Only two deep acceptors' levels were checked, which were 0.06 and 0.13 eV deeper than measured."}}, "run_times": {"this_property": ["Our DFT code, r²SCAN single point (11 atoms, 49 k-points): 8 s on 4 vCPUs (Intel Xeon).", "Our DFT code, HSE06 single point with band energies (11 atoms, 147 k-points, bands at 2 k-points): 2.1 min on 16 vCPUs (Intel Xeon).", "Our DFT code, r²SCAN single point with band energies (11 atoms, 144 k-points, bands at 4 k-points): 9 s on 4 vCPUs (Intel Xeon).", "Our DFT code, r²SCAN DFPT Γ-point phonons, permittivity and Born charges with their ground state (11 atoms, 128 k-points, 512-point k-mesh for the field's response in a reduced basis, 1,536-point k-mesh for the sum of the electric susceptibility): 11 min on 16 vCPUs (AMD EPYC).", "pydefect, finite-size charge corrections, 11 runs: 2 to 3 s each on 4 vCPUs, summing to 28 s.", "Its runs, timed or not, include those on the perfect crystal, and the semilocal search for the defect's structures."]}}